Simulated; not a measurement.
{"material": "amorphous Al₀.₆Mg₀.₄O₁.₃ on monolayer WS₂", "family": "amorphous insulators on monolayer channels", "design": {"channel": "WS2", "host": "Al", "guest": "Mg", "share": 0.4, "nitrogen": 0}, "what": "one periodic stack of amorphous Al₀.₆Mg₀.₄O₁.₃ and monolayer WS₂, with two interfaces", "formula": "Al36Mg24W12H8O82S24", "method": "A stack is periodic, with one perfect trigonal prismatic sheet of 12 formula units between the two faces of a film of the insulator. The film was melted and quenched alone by the learned potential PET-MAD, with every mass set to 25 u, and four hydrogens on each face, which extra anions balance (two H₂O in an oxide). Restraints kept it within 21 Å, the anions apart, and each hydrogen on an anion near its face. That potential, with D3's dispersion, laid the sheet on the film and set the stack's height. Then r²SCAN+rVV10 relaxed its atoms for up to about eight steps at Γ, and r²SCAN at one other k-point lined up the sheet and the film's middle by the potentials at their atoms. The insulator's edges are medians over 6 cells of the glass alone, which PET-MAD quenched and r²SCAN relaxed. They are from PBE0 with 1/ε∞ of exact exchange, in one snapshot of PET-MAD's zero-point and 300 K vibrations. The sheet is cut from the 2H crystal, as r²SCAN+rVV10 relaxes that. Its edges are the free sheet's in HSE06, each moved as spin–orbit coupling moves r²SCAN's. The code is our DFT code, but for the crystal, the spin–orbit shifts and the glass's ε∞, which are VASP's.", "check_against_measurements": {"summary": "This method failed its check, against 20 barriers for holes by photoemission on MoS₂ and WS₂ of one or more layers. A change of insulator was 1.31 eV off (root mean square), where 0.5 was allowed and predicting no change gives 1.28. The values were 1.0 eV off, and the worst, one each of TiO₂ and ZnO, 2.5 eV. Three changes of channel on silica were 0.95 eV off, against 0.57. Six conduction edges by internal photoemission were from 0.4 eV too low to 1.4 eV too high. These figures are from before hydrogen was tethered to the anions in the melt. The channel's gap, which the barrier for electrons subtracts, is unchecked, as are the density, the permittivity and the bonds.", "properties": {}}, "caveats": ["The barriers rest on the dipoles of the film's faces, which the potential and the assumed amount of hydrogen set, and the standard errors leave that out. The potential feels no long-range field, and nothing keeps a film unpolarised. So a stack's barriers are for the film's middle, between faces whose own can differ by 2 eV. An insulator that is grown on a sheet may meet it quite differently, and its screening of the sheet's gap isn't included.", "A stack has a gap if r²SCAN gives it over 0.3 eV at its one k-point. The others are averaged in, and the mean is unsound if they are the majority.", "By our own rule, a cell is partly crystallised if its cations' strongest Bragg peak is over half a perfect crystal's. Glassy ones have 0.15 to 0.4 of it, and some lie between.", "The hybrid's gaps of these glasses can miss those of real films by about 2 eV either way. Silica's is 9.9 eV against a measured 8.9 (Afanas'ev and Stesmans, 2000).", "The quick quench leaves defects in some films, such as molecules of water, or silicon with under four anions."], "against_photoemission": "This very pair wasn't compared. In the check's Al₂O₃ on monolayer WS₂, the barrier for holes is 0.32 eV above one group's measured value. This design may miss by another amount.", "this_stack": {"electron_barrier_ev": 2.666, "hole_barrier_ev": 2.099, "r2scan_gap_at_one_k_point_ev": 1.669}, "mean_of_all_stacks": {"electron_barrier_ev": 2.429, "hole_barrier_ev": 2.337, "percent_with_a_gap": 100.0}, "partly_crystallised": false, "strongest_bragg_peak_of_the_cations": 0.16, "closest_pair_across_without_hydrogen": {"atoms": "S–O", "angstrom": 3.13}, "hydrogens_on_no_anion": 0, "oxygens_with_two_or_more_hydrogens": 0, "quench_ps": 13.8, "structure_from_learned_potential": {"lattice_angstrom": [[10.97, 0.0, 0.0], [-5.485, 9.5, 0.0], [0.0, 0.0, 26.532]], "sites_fractional": [["W", 0.1679, 0.6508, 0.0536], ["S", 0.8347, 0.3171, 0.994], ["S", 0.8348, 0.3171, 0.1102], ["W", 0.3346, 0.9836, 0.0537], ["S", 0.002, 0.6515, 0.9944], ["S", 0.0009, 0.6504, 0.1123], ["W", 0.1674, 0.1497, 0.0541], ["S", 0.8346, 0.8166, 0.9946], ["S", 0.8348, 0.8178, 0.1124], ["W", 0.3331, 0.4828, 0.0543], ["S", 0.002, 0.15, 0.9944], ["S", 0.0006, 0.1508, 0.1124], ["W", 0.5009, 0.8173, 0.0539], ["S", 0.1694, 0.4847, 0.9946], ["S", 0.1669, 0.4838, 0.1124], ["W", 0.5017, 0.3174, 0.054], ["S", 0.1682, 0.9842, 0.9949], ["S", 0.1682, 0.9836, 0.1127], ["W", 0.6686, 0.6504, 0.0539], ["S", 0.3334, 0.3164, 0.9958], ["S", 0.335, 0.3171, 0.1129], ["W", 0.8358, 0.9838, 0.0531], ["S", 0.4998, 0.6491, 0.9963], ["S", 0.5015, 0.6507, 0.1126], ["W", 0.6679, 0.1499, 0.0527], ["S", 0.3353, 0.8175, 0.9949], ["S", 0.3349, 0.8175, 0.1127], ["W", 0.8348, 0.4848, 0.053], ["S", 0.5009, 0.1509, 0.9947], ["S", 0.5026, 0.1508, 0.1122], ["W", 0.0016, 0.8174, 0.0536], ["S", 0.6671, 0.484, 0.9947], ["S", 0.6687, 0.4841, 0.1124], ["W", 0.0021, 0.3172, 0.0529], ["S", 0.6677, 0.9823, 0.9942], ["S", 0.6697, 0.9841, 0.1115], ["O", 0.2192, 0.6163, 0.5483], ["Mg", 0.064, 0.3501, 0.3717], ["O", 0.8363, 0.5527, 0.4511], ["O", 0.7898, 0.2944, 0.2234], ["Al", 0.1546, 0.0951, 0.3885], ["O", 0.9191, 0.4173, 0.3886], ["O", 0.9722, 0.2641, 0.6944], ["O", 0.4902, 0.6781, 0.5766], ["Al", 0.3485, 0.2343, 0.7122], ["O", 0.5388, 0.363, 0.7059], ["O", 0.8812, 0.7289, 0.2781], ["O", 0.8208, 0.5633, 0.6428], ["O", 0.6314, 0.7876, 0.2804], ["Mg", 0.5852, 0.0678, 0.6282], ["O", 0.8439, 0.9391, 0.7095], ["O", 0.0176, 0.823, 0.5204], ["Al", 0.4396, 0.9144, 0.4792], ["Al", 0.3784, 0.3517, 0.4687], ["O", 0.6212, 0.7363, 0.8896], ["Al", 0.3724, 0.6198, 0.5252], ["O", 0.9931, 0.1583, 0.621], ["Mg", 0.176, 0.9258, 0.7876], ["O", 0.3843, 0.8224, 0.3124], ["Mg", 0.687, 0.6437, 0.3036], ["Mg", 0.9997, 0.3625, 0.7572], ["Al", 0.8122, 0.9556, 0.3983], ["O", 0.5894, 0.0837, 0.4926], ["O", 0.7382, 0.5257, 0.8312], ["Mg", 0.8924, 0.7375, 0.4102], ["O", 0.315, 0.1181, 0.357], ["O", 0.4329, 0.4899, 0.4216], ["O", 0.9593, 0.5863, 0.5457], ["Al", 0.1356, 0.7375, 0.5272], ["O", 0.8766, 0.0068, 0.8732], ["O", 0.168, 0.2156, 0.8508], ["Al", 0.5697, 0.2135, 0.5264], ["O", 0.4854, 0.1696, 0.2805], ["O", 0.2415, 0.3131, 0.7276], ["Al", 0.9699, 0.5045, 0.4479], ["Mg", 0.8511, 0.8463, 0.5103], ["Mg", 0.6831, 0.2995, 0.7248], ["O", 0.8978, 0.8925, 0.6], ["O", 0.4663, 0.4275, 0.3206], ["Al", 0.8784, 0.5906, 0.794], ["Al", 0.4313, 0.0078, 0.7349], ["O", 0.6137, 0.1022, 0.7445], ["Al", 0.9152, 0.601, 0.6978], ["O", 0.8756, 0.4625, 0.7456], ["Al", 0.4697, 0.2685, 0.3301], ["O", 0.1535, 0.8279, 0.6058], ["Al", 0.1321, 0.2571, 0.6674], ["O", 0.0613, 0.6994, 0.8045], ["Al", 0.7988, 0.5489, 0.5144], ["Al", 0.3425, 0.4344, 0.3621], ["O", 0.7219, 0.381, 0.5445], ["O", 0.0855, 0.6038, 0.2763], ["O", 0.3756, 0.9389, 0.4202], ["O", 0.2905, 0.6762, 0.6481], ["O", 0.9221, 0.1767, 0.7899], ["O", 0.4901, 0.2826, 0.4871], ["Mg", 0.7859, 0.1975, 0.3562], ["O", 0.7272, 0.6483, 0.5375], ["O", 0.7182, 0.7935, 0.8011], ["O", 0.1914, 0.5329, 0.7607], ["O", 0.0199, 0.9654, 0.7913], ["Al", 0.2355, 0.7968, 0.6559], ["O", 0.1018, 0.7032, 0.7022], ["Al", 0.7578, 0.4308, 0.3686], ["O", 0.1302, 0.7343, 0.3558], ["O", 0.2519, 0.1741, 0.4483], ["Mg", 0.3318, 0.9843, 0.3048], ["O", 0.5846, 0.291, 0.383], ["O", 0.7707, 0.5937, 0.3608], ["O", 0.389, 0.9635, 0.6689], ["O", 0.6511, 0.9362, 0.6457], ["O", 0.4971, 0.1606, 0.5877], ["O", 0.5879, 0.0304, 0.2189], ["Mg", 0.9296, 0.413, 0.2722], ["O", 0.921, 0.0463, 0.5148], ["O", 0.7539, 0.3364, 0.3114], ["Al", 0.646, 0.1793, 0.2659], ["O", 0.5264, 0.4466, 0.6124], ["O", 0.9625, 0.2752, 0.3092], ["O", 0.919, 0.0399, 0.2413], ["Mg", 0.8264, 0.152, 0.4926], ["O", 0.1906, 0.1193, 0.5586], ["Al", 0.1928, 0.8203, 0.4144], ["Al", 0.0068, 0.1041, 0.8232], ["O", 0.7796, 0.8131, 0.4414], ["O", 0.6284, 0.8503, 0.3788], ["Mg", 0.1697, 0.0061, 0.4948], ["O", 0.3396, 0.1011, 0.7515], ["Mg", 0.6112, 0.593, 0.8395], ["O", 0.4558, 0.7572, 0.4796], ["Mg", 0.6596, 0.3634, 0.6181], ["Al", 0.1772, 0.6853, 0.7619], ["O", 0.9648, 0.9879, 0.3608], ["O", 0.9448, 0.3712, 0.49], ["Mg", 0.322, 0.3241, 0.584], ["O", 0.4608, 0.5845, 0.7051], ["Al", 0.3277, 0.4922, 0.7493], ["Mg", 0.2867, 0.0457, 0.6045], ["O", 0.2329, 0.4052, 0.6261], ["O", 0.2958, 0.904, 0.5152], ["Al", 0.1864, 0.5307, 0.609], ["Al", 0.7828, 0.8876, 0.648], ["O", 0.8608, 0.6911, 0.7409], ["O", 0.002, 0.433, 0.6109], ["O", 0.3545, 0.4448, 0.5194], ["O", 0.1003, 0.9123, 0.4215], ["O", 0.4056, 0.4884, 0.8066], ["O", 0.6699, 0.053, 0.3058], ["O", 0.2492, 0.5303, 0.3505], ["O", 0.7313, 0.2537, 0.6577], ["O", 0.8381, 0.1223, 0.4147], ["Al", 0.8588, 0.8451, 0.7599], ["Mg", 0.4891, 0.733, 0.65], ["Al", 0.2263, 0.6626, 0.3227], ["Al", 0.5656, 0.5237, 0.6766], ["O", 0.2566, 0.1782, 0.6544], ["O", 0.1231, 0.6737, 0.4576], ["Al", 0.0096, 0.0648, 0.5712], ["O", 0.1854, 0.2705, 0.3711], ["O", 0.6009, 0.9686, 0.8434], ["O", 0.1469, 0.9129, 0.279], ["O", 0.3159, 0.8558, 0.7679], ["O", 0.6681, 0.6964, 0.6457], ["Mg", 0.9795, 0.9369, 0.2871], ["O", 0.8104, 0.2089, 0.5695], ["Al", 0.9033, 0.3955, 0.5525], ["Al", 0.3274, 0.3574, 0.8505], ["Mg", 0.7929, 0.0839, 0.7308], ["O", 0.4691, 0.42, 0.8899], ["Al", 0.5623, 0.8671, 0.3209], ["Al", 0.8915, 0.2536, 0.6323], ["Mg", 0.4315, 0.1469, 0.4241], ["Al", 0.6961, 0.8863, 0.8508], ["Al", 0.0392, 0.735, 0.2926], ["Mg", 0.5633, 0.7039, 0.4308], ["Mg", 0.9471, 0.7396, 0.5931], ["Mg", 0.7147, 0.9594, 0.2394], ["Al", 0.6047, 0.6155, 0.5842], ["H", 0.9717, 0.0757, 0.2106], ["H", 0.791, 0.2717, 0.1885], ["H", 0.9714, 0.2045, 0.2904], ["H", 0.5456, 0.0316, 0.1874], ["H", 0.6114, 0.0278, 0.815], ["H", 0.9058, 0.9761, 0.9025], ["H", 0.5659, 0.7186, 0.9196], ["H", 0.4886, 0.3772, 0.9178]]}, "structure_after_r2scan": {"lattice_angstrom": [[10.97, 0.0, 0.0], [-5.485, 9.5, 0.0], [0.0, 0.0, 26.532]], "sites_fractional": [["W", 0.159, 0.5837, 0.0496], ["S", 0.8256, 0.2502, 0.99], ["S", 0.8261, 0.2501, 0.1076], ["W", 0.3251, 0.9165, 0.0494], ["S", 0.9926, 0.5841, 0.9903], ["S", 0.992, 0.5833, 0.1088], ["W", 0.1597, 0.0833, 0.05], ["S", 0.8257, 0.7505, 0.9904], ["S", 0.8256, 0.7501, 0.109], ["W", 0.3252, 0.4165, 0.0499], ["S", 0.9934, 0.0832, 0.9909], ["S", 0.9928, 0.0842, 0.1087], ["W", 0.4923, 0.7503, 0.05], ["S", 0.1597, 0.4174, 0.9902], ["S", 0.1583, 0.4169, 0.1088], ["W", 0.4923, 0.2511, 0.0494], ["S", 0.1586, 0.9168, 0.9904], ["S", 0.159, 0.9162, 0.109], ["W", 0.6591, 0.5839, 0.0496], ["S", 0.3247, 0.2497, 0.9906], ["S", 0.3261, 0.2504, 0.1091], ["W", 0.8258, 0.9166, 0.0498], ["S", 0.4913, 0.5828, 0.9911], ["S", 0.4924, 0.5835, 0.1091], ["W", 0.6588, 0.0837, 0.0493], ["S", 0.326, 0.7501, 0.9904], ["S", 0.3253, 0.7504, 0.1088], ["W", 0.8258, 0.4174, 0.0492], ["S", 0.492, 0.0839, 0.9901], ["S", 0.4914, 0.084, 0.1079], ["W", 0.9922, 0.7502, 0.0497], ["S", 0.6592, 0.4176, 0.9903], ["S", 0.6593, 0.4172, 0.1087], ["W", 0.9929, 0.2506, 0.0491], ["S", 0.6594, 0.9177, 0.9909], ["S", 0.6595, 0.9174, 0.1089], ["O", 0.2181, 0.6305, 0.5486], ["Mg", 0.0686, 0.367, 0.3717], ["O", 0.8347, 0.5659, 0.453], ["O", 0.7922, 0.3178, 0.2216], ["Al", 0.1571, 0.1096, 0.3893], ["O", 0.9177, 0.4307, 0.3888], ["O", 0.9733, 0.283, 0.6964], ["O", 0.4889, 0.6939, 0.578], ["Al", 0.3489, 0.2525, 0.7146], ["O", 0.5389, 0.3826, 0.7088], ["O", 0.8866, 0.7421, 0.2772], ["O", 0.8226, 0.5808, 0.6458], ["O", 0.6378, 0.8034, 0.2806], ["Mg", 0.5846, 0.0849, 0.6303], ["O", 0.8446, 0.9563, 0.7104], ["O", 0.0185, 0.8369, 0.5211], ["Al", 0.439, 0.9282, 0.4803], ["Al", 0.3794, 0.3664, 0.4697], ["O", 0.6111, 0.7516, 0.8902], ["Al", 0.3729, 0.6354, 0.5262], ["O", 0.9941, 0.1753, 0.623], ["Mg", 0.1755, 0.9426, 0.7893], ["O", 0.39, 0.8375, 0.311], ["Mg", 0.6936, 0.66, 0.3037], ["Mg", 0.0014, 0.3799, 0.7596], ["Al", 0.8144, 0.97, 0.3991], ["O", 0.5865, 0.0986, 0.4943], ["O", 0.739, 0.5462, 0.8358], ["Mg", 0.892, 0.75, 0.4123], ["O", 0.3173, 0.131, 0.3574], ["O", 0.4349, 0.5032, 0.422], ["O", 0.9602, 0.6016, 0.5469], ["Al", 0.1323, 0.7466, 0.5239], ["O", 0.8805, 0.0211, 0.8739], ["O", 0.1748, 0.2284, 0.8514], ["Al", 0.569, 0.2292, 0.5284], ["O", 0.489, 0.1812, 0.2801], ["O", 0.2416, 0.3314, 0.7305], ["Al", 0.9658, 0.5157, 0.4482], ["Mg", 0.8519, 0.8621, 0.5119], ["Mg", 0.6843, 0.3171, 0.7269], ["O", 0.8959, 0.9089, 0.6003], ["O", 0.4676, 0.4381, 0.3206], ["Al", 0.8784, 0.6081, 0.7975], ["Al", 0.4341, 0.0262, 0.7389], ["O", 0.6165, 0.1217, 0.7489], ["Al", 0.917, 0.6189, 0.7007], ["O", 0.8758, 0.4802, 0.7491], ["Al", 0.4715, 0.2798, 0.3299], ["O", 0.1522, 0.8562, 0.6133], ["Al", 0.133, 0.2757, 0.6691], ["O", 0.061, 0.7171, 0.8085], ["Al", 0.798, 0.5637, 0.5163], ["Al", 0.3456, 0.4477, 0.3622], ["O", 0.7222, 0.3964, 0.5466], ["O", 0.0925, 0.6194, 0.275], ["O", 0.3771, 0.9525, 0.4209], ["O", 0.2888, 0.6957, 0.6489], ["O", 0.9241, 0.1934, 0.7921], ["O", 0.4917, 0.2986, 0.4882], ["Mg", 0.7871, 0.2126, 0.3574], ["O", 0.7264, 0.6632, 0.5392], ["O", 0.7188, 0.8128, 0.8022], ["O", 0.1927, 0.5515, 0.7644], ["O", 0.0199, 0.9813, 0.7922], ["Al", 0.2362, 0.8175, 0.6598], ["O", 0.1037, 0.7217, 0.7069], ["Al", 0.7591, 0.4454, 0.3675], ["O", 0.1378, 0.7522, 0.3544], ["O", 0.253, 0.1885, 0.4492], ["Mg", 0.3349, 0.9972, 0.3056], ["O", 0.588, 0.3031, 0.3824], ["O", 0.774, 0.6093, 0.3614], ["O", 0.3932, 0.9812, 0.6734], ["O", 0.6512, 0.9537, 0.6472], ["O", 0.4957, 0.1773, 0.5897], ["O", 0.6086, 0.0525, 0.216], ["Mg", 0.9342, 0.4291, 0.2716], ["O", 0.9232, 0.0628, 0.5158], ["O", 0.7574, 0.3528, 0.3104], ["Al", 0.6523, 0.1968, 0.2656], ["O", 0.5267, 0.4641, 0.6146], ["O", 0.9652, 0.2911, 0.3094], ["O", 0.9275, 0.0559, 0.2422], ["Mg", 0.8286, 0.1678, 0.4933], ["O", 0.1908, 0.1369, 0.5602], ["Al", 0.1944, 0.835, 0.4138], ["Al", 0.0117, 0.1219, 0.8238], ["O", 0.7813, 0.8285, 0.4426], ["O", 0.6309, 0.8642, 0.379], ["Mg", 0.1706, 0.0211, 0.4963], ["O", 0.3408, 0.1201, 0.7545], ["Mg", 0.6105, 0.6152, 0.8379], ["O", 0.4562, 0.7716, 0.4803], ["Mg", 0.6614, 0.3819, 0.6201], ["Al", 0.1782, 0.7037, 0.7663], ["O", 0.9668, 0.0028, 0.3613], ["O", 0.9436, 0.3855, 0.491], ["Mg", 0.3221, 0.3426, 0.5855], ["O", 0.4608, 0.6028, 0.7074], ["Al", 0.3278, 0.5105, 0.7515], ["Mg", 0.2847, 0.0658, 0.608], ["O", 0.2335, 0.4242, 0.6279], ["O", 0.2927, 0.9128, 0.5157], ["Al", 0.1863, 0.5491, 0.6101], ["Al", 0.7826, 0.9051, 0.6488], ["O", 0.8598, 0.7067, 0.744], ["O", 0.0019, 0.4492, 0.6122], ["O", 0.3559, 0.4611, 0.5202], ["O", 0.1019, 0.9262, 0.4217], ["O", 0.4075, 0.5061, 0.809], ["O", 0.6748, 0.0686, 0.3055], ["O", 0.2545, 0.5458, 0.35], ["O", 0.7312, 0.2699, 0.6599], ["O", 0.8376, 0.1354, 0.4155], ["Al", 0.8594, 0.8627, 0.7606], ["Mg", 0.4876, 0.7509, 0.6514], ["Al", 0.2321, 0.6779, 0.3219], ["Al", 0.5658, 0.5425, 0.6785], ["O", 0.2569, 0.1975, 0.6571], ["O", 0.1204, 0.6852, 0.4561], ["Al", 0.0099, 0.0825, 0.5727], ["O", 0.1878, 0.2847, 0.3712], ["O", 0.6088, 0.9938, 0.849], ["O", 0.1526, 0.9282, 0.2777], ["O", 0.3182, 0.8743, 0.7724], ["O", 0.6676, 0.714, 0.6473], ["Mg", 0.9853, 0.9511, 0.2883], ["O", 0.8107, 0.2246, 0.5712], ["Al", 0.9032, 0.4102, 0.5538], ["Al", 0.3385, 0.3636, 0.8485], ["Mg", 0.7952, 0.1031, 0.7323], ["O", 0.4791, 0.4133, 0.888], ["Al", 0.5669, 0.8819, 0.3211], ["Al", 0.8918, 0.27, 0.6338], ["Mg", 0.4361, 0.1623, 0.4251], ["Al", 0.6992, 0.9057, 0.8521], ["Al", 0.0458, 0.7506, 0.2915], ["Mg", 0.5641, 0.7182, 0.4315], ["Mg", 0.9516, 0.7587, 0.5949], ["Mg", 0.7247, 0.9766, 0.2417], ["Al", 0.6046, 0.6327, 0.5858], ["H", 0.9849, 0.0941, 0.2127], ["H", 0.7946, 0.2771, 0.1898], ["H", 0.9782, 0.2206, 0.2922], ["H", 0.555, 0.0447, 0.1864], ["H", 0.619, 0.0558, 0.8216], ["H", 0.9137, 0.9859, 0.9007], ["H", 0.5336, 0.7377, 0.9108], ["H", 0.5508, 0.3866, 0.8876]]}, "definitions": "The barrier for holes is the channel's valence edge less the insulator's, and that for electrons is the insulator's conduction edge less the channel's. By our own rule, the glass's valence edge passes over one filled level for every 20 anions, which in oxides usually puts it 0.2 to 0.7 eV under the highest, and with nitrogen can put it further. Its conduction edge passes over up to as many empty levels that are spread over fewer than ten atoms.", "run_times": ["r²SCAN and HSE06 on the channel in our DFT code, 2 runs (3 to 12 atoms): 22 to 28 s each on 16 vCPUs (AMD EPYC, Intel Xeon).", "melt, quench and vibrations of the glass with PET-MAD, 6 runs (131 atoms): 1,795 to 3,274 s each on 4 vCPUs (AMD EPYC, Intel Xeon).", "r²SCAN relaxation of the glass in our DFT code, 6 runs (131 atoms): 74 to 202 s each on 16 vCPUs (AMD EPYC, Intel Xeon).", "levels of the glass in our DFT code, once with HSE06 and twice with dielectric-dependent PBE0, 6 runs (131 atoms): 227 to 406 s each on 16 vCPUs (AMD EPYC).", "melt and quench of the film with PET-MAD, 16 runs (150 atoms): 1,201 to 4,047 s each on 4 vCPUs (AMD EPYC, Intel Xeon).", "relaxation of the sheet on the film with PET-MAD and D3, 16 runs (186 atoms): 597 to 1,230 s each on 4 vCPUs (AMD EPYC).", "r²SCAN+rVV10 relaxation of the stack in our DFT code, 16 runs (186 atoms): 49 to 216 s each on 16 vCPUs (AMD EPYC, Intel Xeon)."]}